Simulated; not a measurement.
{"formula": "CsNa2Y2(BO3)(PO4)2", "space_group": "Cmcm", "property": "spin–orbit splittings at the band edges", "method": {"name": "r²SCAN with spin–orbit coupling", "program": "dft", "known_error": "In our tests on 11 semiconductors with no atom heavier than tellurium, r²SCAN's split-off energies were typically 5% under the measured ones (in Carrier and Wei, arXiv:cond-mat/0403409), while its gaps are usually too narrow, and its spin splittings have had only one test against measurement (Sakano et al., arXiv:1205.3005)."}, "notes": ["The bands, and so the gap, were made self-consistent with spin–orbit coupling, with no atom moved.", "The crystal has an inversion, which with time reversal keeps every level twofold, so no band's spins are split.", "Coordinates of k are in the reciprocal axes of the conventional cell.", "The remaining notes are on the crystal's structure and ground state.", "The gap in r²SCAN is typically 20 to 30% too narrow, by our tests."], "values": {"r²SCAN_gap_without_the_coupling_eV": 5.69, "r²SCAN_gap_with_the_coupling_eV": 5.69, "valence_top_at": "near k = (0.33, 0, 0)", "conduction_bottom_at": "Γ", "valence_spin_splitting_meV": 0, "valence_spin_splitting_coefficient_α_eV_Å": 0, "conduction_spin_splitting_meV": 0, "conduction_spin_splitting_coefficient_α_eV_Å": 0}, "structure": {"cell": {"a": 6.96, "b": 14.947, "c": 10.614}, "sites": [["Cs", "4c", 0, 0.0186, 0.25], ["Na", "8g", 0.2422, 0.2594, 0.25], ["Y", "8f", 0, 0.3812, 0.0301], ["B", "4c", 0, 0.4827, 0.25], ["P", "8f", 0, 0.1839, 0.525], ["O", "4c", 0, 0.3896, 0.25], ["O", "8f", 0, 0.2244, 0.1084], ["O", "8f", 0, 0.266, 0.6143], ["O", "8f", 0, 0.4765, 0.6341], ["O", "16h", 0.1792, 0.1266, 0.5498]], "relaxed_in": "r²SCAN", "starting_structure": "a calculated one from the Open Quantum Materials Database"}, "ground_state": {"method": "r²SCAN", "program": "dft", "energy_above_hull_meV_per_atom": 0, "magnetic_order": "none"}, "notes_on_the_results": {"notes": ["Without the coupling, neither edge is a threefold level that lies clear of the other bands, so no split-off energy is given."]}, "run_times": {"this_property": ["r²SCAN+SOC single point with band energies (38 atoms, 24 k-points, with a search for the band edges over many further k-points): 50 s on 16 vCPUs (Intel Xeon)."]}}